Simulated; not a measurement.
{"formula": "C12H12CuN2O8", "space_group": "P-1", "property": "effective masses", "method": {"name": "r²SCAN+rVV10 without spin–orbit coupling or phonons, as the bare bands' conductivity masses, averaged over each edge's carriers at 300 K", "program": "The DFT code and BoltzTraP2 26.3.1"}, "notes": ["A carrier's mass is the harmonic mean over directions.", "The distance to the next band is the least at one k-point, among the states within 0.1 eV of the edge.", "A density-of-states mass is that of one band with both spins which would hold as many carriers.", "The moments are held in their order, which a real crystal may have lost at 300 K. Another order, even of nearly the same energy, can halve or double a heavy mass.", "Values are capped at 50 mₑ. A heavier mass is only rough, and the interpolation's noise can make it far too light.", "Coordinates of k are in the reciprocal axes of the conventional cell.", "The remaining notes are on the crystal's structure and ground state.", "r²SCAN binds monovalent Cu in oxides too weakly against divalent Cu and the metal, by about 0.1 eV for each Cu atom in our test against measurement. So it makes Cu₂O unstable against CuO and Cu, though the real one is stable.", "Without a U, the gap in r²SCAN+rVV10 of a compound with moments on an open d shell can be several times too narrow.", "r²SCAN+rVV10 can choose the wrong magnetic order, or give one to a crystal that really has none."], "caution": "Some of these results are doubtful; see the notes after them.", "structure": {"cell": {"a": 5.96, "b": 7.016, "c": 8.397, "alpha": 100.79, "beta": 91.75, "gamma": 111.92}, "sites": [["N", "2i", 0.0187, 0.1179, 0.8019], ["H", "2i", 0.1005, 0.4219, 0.1481], ["H", "2i", 0.1691, 0.6732, 0.9147], ["H", "2i", 0.1532, 0.3976, 0.4428], ["H", "2i", 0.2658, 0.8372, 0.5312], ["H", "2i", 0.399, 0.0965, 0.2007], ["H", "2i", 0.4948, 0.448, 0.6564], ["Cu", "1a", 0, 0, 0], ["C", "2i", 0.1156, 0.8088, 0.442], ["C", "2i", 0.1193, 0.3204, 0.545], ["C", "2i", 0.1605, 0.9105, 0.3106], ["C", "2i", 0.2493, 0.2442, 0.7873], ["C", "2i", 0.3075, 0.3481, 0.6614], ["C", "2i", 0.4353, 0.2617, 0.919], ["O", "2i", 0.0506, 0.6921, 0.8426], ["O", "2i", 0.3506, 0.1561, 0.0284], ["O", "2i", 0.3465, 0.6297, 0.08], ["O", "2i", 0.3861, 0.0399, 0.3014]], "relaxed_in": "r²SCAN+rVV10", "starting_structure": "a measured one from the Crystallography Open Database"}, "values": {"electron_mass_mₑ": "over 50", "electron_masses_by_direction_mₑ": {"at 14° from [101]": "over 50", "at 17° from [11−1]": "over 50", "at 28° from [1−1−1]": "over 50"}, "electron_density_of_states_mass_mₑ": 17, "effective_density_of_conduction_states_at_300_K_per_cm3": 1.7e+21, "conduction_bottom_at": "zone-boundary point k = (0, 0, 0.5)", "distance_to_the_next_conduction_band_of_its_spin_eV": 0.68, "distance_to_the_conduction_bottom_of_the_other_spin_eV": 0.67, "hole_mass_mₑ": "over 50", "hole_masses_by_direction_mₑ": {"at 14° from [110]": 46, "at 5° from [1−10]": "over 50", "at 3° from the normal to the ab plane": "over 50"}, "hole_density_of_states_mass_mₑ": 14, "effective_density_of_valence_states_at_300_K_per_cm3": 1.4e+21, "valence_top_at": "zone-boundary point k = (0, 0, 0.5)", "distance_to_the_next_valence_band_of_its_spin_eV": 0.8, "distance_to_the_valence_top_of_the_other_spin_eV": 0.34}, "ground_state": {"method": "r²SCAN+rVV10", "program": "dft", "energy_above_hull_meV_per_atom": 163, "magnetic_order": "ferromagnetic", "kind_of_order_is_decided_in_this_method": false}, "notes_on_the_results": {"notes": ["Electrons, whose edge lies at the zone-boundary point k = (0, 0, 0.5): 83 mₑ at 14° from [101], 160 at 17° from [11−1] and 1600 at 28° from [1−1−1], with a harmonic mean of 160. Their density-of-states mass, that of one band with both spins which would hold as many carriers as all their valleys do, is 16.9 mₑ. At the edge's own wavevector, the next band of its spin lies 0.81 eV higher. Among the states within 0.1 eV of the edge, that vertical distance falls to about 0.68 eV. The other spin's edge lies about 0.67 eV higher.", "Holes, whose edge lies at the zone-boundary point k = (0, 0, 0.5): 46.3 mₑ at 14° from [110], 140 at 5° from [1−10] and 610 at 3° from the normal to the ab plane, with a harmonic mean of 99. Their density-of-states mass, that of one band with both spins which would hold as many carriers as all their valleys do, is 14.5 mₑ. At the edge's own wavevector, the next band of its spin lies 0.80 eV lower. Among the states within 0.1 eV of the edge, that vertical distance is no smaller. The other spin's edge lies about 0.34 eV lower.", "HSE06 puts the conduction bottom at Γ, so the electrons' masses may differ from these.", "The gap of these bands, 1.71 eV, is well under HSE06's, 4.05, but HSE06 can overstate the gaps of such compounds, so either may be the nearer.", "The remaining notes are on the crystal's structure and ground state.", "Its volume ends 7% smaller than in the measured structure from which it began. The calculation leaves out thermal and zero-point expansion.", "The magnetic order is undecided, since the lowest states are too close to rank with confidence."], "on_the_method": {"known_error": "We have no test on magnets or on crystals of molecules or on bands as narrow as its electrons' and holes', whose masses depend strongly on the functional, and whose real carriers often hop as small polarons."}}, "run_times": {"this_property": ["r²SCAN+rVV10 single point with band energies, 4 runs (35 atoms, 144 k-points, spin-polarised): from 21 s (bands at 100 k-points) to 86 s (bands at 320 k-points) on 16 vCPUs, summing to 3.3 min.", "BoltzTraP2, band interpolation and Boltzmann transport (35 atoms, 3 bands, 100 irreducible k-points): 3 s on 4 vCPUs (AMD EPYC).", "Together these used 53 vCPU-minutes."]}}